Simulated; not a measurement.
{"material": "Au(111) on NiGe(011) (MnP structure)", "family": "metal films on silicides and a germanide", "design": {"metal": "Au(111)", "substrate": "NiGe(011)"}, "interface": "Au(111) on NiGe(011) (MnP structure)", "metal_structure": "fcc", "model": "A clean film on a clean face, at 0 K. It is strained to a common cell with at least six of its atoms to a layer, and never to a smaller one or a multiple of that, even where the two lattices match, so it usually meets the face at many different sites. The work of adhesion is the work to part them, or twice the metal's surface energy if that is less. The contact angle follows from it by the Young–Dupré equation.", "method": "r²SCAN+rVV10 with PAW at 450 eV, in the DFT code. The learned potential PET-MAD searched for the face's reconstruction and the film's placing, and DFT relaxed the lowest that it found, with the ceramic's lower half held and the film's outer layers rigid. There is no dipole correction. Each material's crystal and surface energy, and an insulator's band edges, were calculated once beforehand, and aren't among this design's timed runs.", "check_against_measurements": {"summary": "No measurement of wetting was found for these crystals, so the values are unchecked. On insulating oxides and halides, the same method's changes were 0.73 J/m² off, against 0.84 for predicting none.", "properties": {}}, "work_of_adhesion_J_per_m2": 1.99, "work_to_part_J_per_m2": 1.99, "work_to_part_before_sides_relax_J_per_m2": 2.36, "work_to_part_by_PET_MAD_J_per_m2": 1.38, "given_back_as_sides_relax_J_per_m2": {"film": 0.3, "ceramic": 0.07}, "contact_angle_degrees": 51, "metal_surface_energy_J_per_m2": 1.22, "ceramic_surface_energy_mean_of_both_faces_J_per_m2": 1.6, "first_layer_above_highest_ceramic_atom_angstrom": 1.88, "first_layer_to_nearest_ceramic_atom": {"Au–Ge": {"least_angstrom": 2.46, "mean_angstrom": 2.63, "film_atoms": 15, "film_atoms_near_the_least": 14, "near_means_within_angstrom": 0.35}, "Au–Ni": {"least_angstrom": 2.74, "mean_angstrom": 3.03, "film_atoms": 15, "film_atoms_near_the_least": 11, "near_means_within_angstrom": 0.35}}, "in_the_top_angstrom_of_a_cell_of_the_bare_face": "2 Ge and 2 Ni", "area_angstrom2": 106.9, "film_principal_strains": [-0.0026, -0.0181], "angle_as_laid_between_film_shortest_in_plane_bond_and_face_shortest_repeat_degrees": 9.0, "k_mesh": [3, 2, 1], "crystals": ["NiGe is indexed in Pnma, with a = 5.301 Å, b = 3.433 Å, c = 5.782 Å, as DFT relaxed it. It started from the Crystallography Open Database's entry 9008935, which PET-MAD relaxed first."], "structure_relaxed_by_PET_MAD": {"cell_angstrom": [[5.301, 6.724, 0.0], [-10.602, 6.724, 0.0], [0.0, 0.0, 28.101]], "elements": ["Ge", "Ge", "Ge", "Ge", "Ge", "Ge", "Ni", "Ni", "Ni", "Ni", "Ni", "Ni", "Ni", "Ni", "Ni", "Ni", "Ni", "Ni", "Ge", "Ge", "Ge", "Ge", "Ge", "Ge", "Ge", "Ge", "Ge", "Ge", "Ge", "Ge", "Ni", "Ni", "Ni", "Ni", "Ni", "Ni", "Ni", "Ni", "Ni", "Ni", "Ni", "Ni", "Ge", "Ge", "Ge", "Ge", "Ge", "Ge", "Ge", "Ge", "Ge", "Ge", "Ge", "Ge", "Ni", "Ni", "Ni", "Ni", "Ni", "Ni", "Ni", "Ni", "Ni", "Ni", "Ni", "Ni", "Ge", "Ge", "Ge", "Ge", "Ge", "Ge", "Au", "Au", "Au", "Au", "Au", "Au", "Au", "Au", "Au", "Au", "Au", "Au", "Au", "Au", "Au", "Au", "Au", "Au", "Au", "Au", "Au", "Au", "Au", "Au", "Au", "Au", "Au", "Au", "Au", "Au", "Au", "Au", "Au", "Au", "Au", "Au", "Au", "Au", "Au", "Au", "Au", "Au", "Au", "Au", "Au", "Au", "Au", "Au", "Au", "Au", "Au", "Au", "Au", "Au", "Au", "Au", "Au", "Au", "Au", "Au"], "positions_angstrom": [[-6.244, 6.198, 5.501], [4.358, 6.198, 5.501], [-0.943, 6.198, 5.501], [-1.707, 9.56, 5.5], [-7.008, 9.56, 5.5], [-1.707, 2.836, 5.5], [-5.33, 8.204, 6.398], [-0.029, 1.479, 6.398], [-0.029, 8.204, 6.398], [-2.621, 11.566, 6.398], [2.68, 4.841, 6.398], [-2.621, 4.841, 6.398], [-5.375, 4.187, 6.594], [-5.375, 10.911, 6.594], [-0.074, 4.187, 6.594], [-2.576, 7.549, 6.593], [-7.877, 7.549, 6.593], [2.724, 7.549, 6.593], [-9.602, 6.178, 7.316], [1.0, 6.178, 7.316], [-4.301, 6.178, 7.316], [-3.65, 9.54, 7.316], [1.65, 2.815, 7.316], [-3.65, 2.815, 7.316], [-1.036, 7.744, 8.42], [-6.336, 7.744, 8.42], [-1.036, 1.02, 8.42], [-1.615, 11.106, 8.421], [-6.916, 11.106, 8.421], [-1.615, 4.382, 8.421], [-5.272, 9.715, 9.187], [0.029, 2.991, 9.187], [0.029, 9.715, 9.187], [-7.98, 6.353, 9.187], [2.622, 6.353, 9.187], [-2.679, 6.353, 9.187], [-5.304, 5.816, 9.516], [-5.308, 12.538, 9.507], [-0.014, 5.822, 9.526], [-2.637, 9.176, 9.525], [-7.933, 9.177, 9.513], [-2.63, 2.455, 9.506], [-4.261, 7.766, 10.395], [-9.567, 7.769, 10.348], [1.058, 7.772, 10.353], [-3.701, 11.123, 10.372], [1.616, 4.403, 10.353], [-3.678, 4.398, 10.367], [-1.037, 9.442, 11.364], [-6.317, 9.462, 11.357], [-1.031, 2.718, 11.356], [-6.917, 6.089, 11.33], [3.683, 6.108, 11.32], [-1.648, 6.078, 11.348], [-5.246, 11.457, 12.187], [0.054, 4.7, 12.138], [-5.234, 4.706, 12.144], [-2.712, 8.061, 12.222], [-8.008, 8.087, 12.144], [2.604, 8.067, 12.218], [-0.033, 7.447, 12.388], [-5.355, 7.454, 12.496], [-0.028, 0.742, 12.438], [-2.618, 10.826, 12.446], [2.689, 4.125, 12.437], [-2.601, 4.097, 12.483], [-4.368, 9.48, 13.241], [0.972, 2.761, 13.235], [0.96, 9.46, 13.206], [-8.862, 6.13, 13.193], [1.673, 6.097, 13.209], [-3.634, 6.088, 13.263], [-7.755, 15.358, 15.044], [-6.053, 17.692, 14.721], [-8.714, 18.144, 15.407], [-11.669, 18.566, 14.532], [-4.308, 19.878, 15.558], [-6.904, 20.497, 14.598], [-9.948, 20.778, 15.349], [-12.654, 21.309, 14.788], [-5.038, 14.933, 15.326], [-5.313, 22.659, 15.453], [-8.042, 23.097, 15.25], [-10.939, 23.534, 15.35], [-3.079, 17.267, 15.307], [-9.119, 25.79, 15.587], [-1.248, 19.372, 14.356], [-6.522, 14.367, 17.673], [-4.744, 16.633, 17.683], [-7.529, 17.034, 17.701], [-10.377, 17.56, 17.77], [-2.936, 18.837, 17.782], [-5.839, 19.28, 17.773], [-8.61, 19.77, 17.744], [-11.48, 20.206, 17.681], [-14.274, 20.706, 17.829], [-4.016, 21.552, 17.829], [-6.852, 21.98, 17.728], [-9.664, 22.427, 17.764], [-12.495, 22.876, 17.719], [-7.866, 24.669, 17.806], [-10.751, 25.147, 17.787], [-5.216, 13.32, 20.234], [-3.449, 15.562, 20.234], [-6.276, 16.01, 20.234], [-9.103, 16.458, 20.234], [-1.682, 17.803, 20.234], [-4.509, 18.252, 20.234], [-7.336, 18.7, 20.234], [-10.163, 19.148, 20.234], [-12.99, 19.596, 20.234], [-2.742, 20.493, 20.234], [-5.569, 20.941, 20.234], [-8.396, 21.39, 20.234], [-11.223, 21.838, 20.234], [-6.629, 23.631, 20.234], [-9.456, 24.079, 20.234], [-7.807, 15.412, 22.601], [-6.04, 17.654, 22.601], [-8.867, 18.102, 22.601], [-11.694, 18.55, 22.601], [-4.273, 19.895, 22.601], [-7.1, 20.344, 22.601], [-9.927, 20.792, 22.601], [-12.754, 21.24, 22.601], [-4.98, 14.964, 22.601], [-5.333, 22.585, 22.601], [-8.16, 23.033, 22.601], [-10.988, 23.482, 22.601], [-3.213, 17.206, 22.601], [-9.221, 25.723, 22.601], [-1.446, 19.447, 22.601]]}, "structure_relaxed_by_DFT": {"cell_angstrom": [[5.301, 6.724, 0.0], [-10.602, 6.724, 0.0], [0.0, 0.0, 28.101]], "elements": ["Ge", "Ge", "Ge", "Ge", "Ge", "Ge", "Ni", "Ni", "Ni", "Ni", "Ni", "Ni", "Ni", "Ni", "Ni", "Ni", "Ni", "Ni", "Ge", "Ge", "Ge", "Ge", "Ge", "Ge", "Ge", "Ge", "Ge", "Ge", "Ge", "Ge", "Ni", "Ni", "Ni", "Ni", "Ni", "Ni", "Ni", "Ni", "Ni", "Ni", "Ni", "Ni", "Ge", "Ge", "Ge", "Ge", "Ge", "Ge", "Ge", "Ge", "Ge", "Ge", "Ge", "Ge", "Ni", "Ni", "Ni", "Ni", "Ni", "Ni", "Ni", "Ni", "Ni", "Ni", "Ni", "Ni", "Ge", "Ge", "Ge", "Ge", "Ge", "Ge", "Au", "Au", "Au", "Au", "Au", "Au", "Au", "Au", "Au", "Au", "Au", "Au", "Au", "Au", "Au", "Au", "Au", "Au", "Au", "Au", "Au", "Au", "Au", "Au", "Au", "Au", "Au", "Au", "Au", "Au", "Au", "Au", "Au", "Au", "Au", "Au", "Au", "Au", "Au", "Au", "Au", "Au", "Au", "Au", "Au", "Au", "Au", "Au", "Au", "Au", "Au", "Au", "Au", "Au", "Au", "Au", "Au", "Au", "Au", "Au"], "positions_angstrom": [[-6.244, 6.198, 5.501], [4.358, 6.198, 5.501], [-0.943, 6.198, 5.501], [-1.707, 9.56, 5.5], [-7.008, 9.56, 5.5], [-1.707, 2.836, 5.5], [-5.33, 8.204, 6.398], [-0.029, 1.479, 6.398], [-0.029, 8.204, 6.398], [-2.621, 11.566, 6.398], [2.68, 4.841, 6.398], [-2.621, 4.841, 6.398], [-5.375, 4.187, 6.594], [-5.375, 10.911, 6.594], [-0.074, 4.187, 6.594], [-2.576, 7.549, 6.593], [-7.877, 7.549, 6.593], [2.724, 7.549, 6.593], [-9.602, 6.178, 7.316], [1.0, 6.178, 7.316], [-4.301, 6.178, 7.316], [-3.65, 9.54, 7.316], [1.65, 2.815, 7.316], [-3.65, 2.815, 7.316], [-1.036, 7.744, 8.42], [-6.336, 7.744, 8.42], [-1.036, 1.02, 8.42], [-1.615, 11.106, 8.421], [-6.916, 11.106, 8.421], [-1.615, 4.382, 8.421], [-5.272, 9.715, 9.187], [0.029, 2.991, 9.187], [0.029, 9.715, 9.187], [-7.98, 6.353, 9.187], [2.622, 6.353, 9.187], [-2.679, 6.353, 9.187], [-5.308, 5.804, 9.493], [-5.309, 12.527, 9.483], [-0.015, 5.807, 9.501], [-2.631, 9.173, 9.514], [-7.929, 9.168, 9.507], [-2.633, 2.446, 9.495], [-4.258, 7.764, 10.352], [-9.562, 7.759, 10.338], [1.043, 7.765, 10.341], [-3.703, 11.12, 10.368], [1.617, 4.4, 10.333], [-3.689, 4.393, 10.358], [-1.011, 9.421, 11.363], [-6.3, 9.44, 11.356], [-1.009, 2.695, 11.342], [-6.906, 6.066, 11.323], [3.695, 6.069, 11.314], [-1.636, 6.059, 11.335], [-5.253, 11.432, 12.224], [0.05, 4.684, 12.142], [-5.249, 4.679, 12.193], [-2.694, 8.043, 12.187], [-7.992, 8.07, 12.152], [2.621, 8.045, 12.163], [-0.036, 7.418, 12.41], [-5.34, 7.436, 12.432], [-0.029, 0.71, 12.426], [-2.601, 10.796, 12.429], [2.69, 4.068, 12.399], [-2.587, 4.065, 12.436], [-4.351, 9.446, 13.187], [0.95, 2.742, 13.193], [0.998, 9.424, 13.166], [-8.831, 6.116, 13.125], [1.725, 6.068, 13.122], [-3.615, 6.078, 13.176], [-7.752, 15.328, 14.985], [-6.12, 17.684, 14.714], [-8.818, 18.122, 15.313], [-11.73, 18.511, 14.635], [-4.332, 19.91, 15.438], [-6.955, 20.44, 14.619], [-9.998, 20.779, 15.235], [-12.745, 21.231, 14.87], [-5.028, 14.909, 15.278], [-5.36, 22.632, 15.376], [-8.112, 23.031, 15.225], [-11.055, 23.477, 15.22], [-3.174, 17.291, 15.255], [-9.235, 25.69, 15.475], [-1.295, 19.383, 14.436], [-6.551, 14.337, 17.564], [-4.784, 16.638, 17.554], [-7.557, 17.01, 17.555], [-10.409, 17.551, 17.638], [-2.974, 18.831, 17.642], [-5.887, 19.269, 17.611], [-8.655, 19.764, 17.598], [-11.536, 20.178, 17.525], [-14.307, 20.679, 17.66], [-4.034, 21.546, 17.682], [-6.887, 21.946, 17.614], [-9.717, 22.42, 17.622], [-12.543, 22.852, 17.592], [-7.893, 24.634, 17.656], [-10.799, 25.116, 17.66], [-5.208, 13.296, 20.007], [-3.442, 15.537, 20.007], [-6.269, 15.986, 20.007], [-9.096, 16.434, 20.007], [-1.675, 17.779, 20.007], [-4.502, 18.227, 20.007], [-7.329, 18.675, 20.007], [-10.156, 19.124, 20.007], [-12.983, 19.572, 20.007], [-2.735, 20.469, 20.007], [-5.562, 20.917, 20.007], [-8.389, 21.365, 20.007], [-11.216, 21.814, 20.007], [-6.622, 23.607, 20.007], [-9.449, 24.055, 20.007], [-7.8, 15.388, 22.374], [-6.033, 17.629, 22.374], [-8.86, 18.078, 22.374], [-11.687, 18.526, 22.374], [-4.266, 19.871, 22.374], [-7.093, 20.319, 22.374], [-9.92, 20.768, 22.374], [-12.747, 21.216, 22.374], [-4.973, 14.94, 22.374], [-5.326, 22.561, 22.374], [-8.153, 23.009, 22.374], [-10.98, 23.457, 22.374], [-3.206, 17.181, 22.374], [-9.214, 25.699, 22.374], [-1.439, 19.423, 22.374]]}, "run_times": ["search of a film's placings with PET-MAD (132 atoms): 70 s on 16 vCPUs (Intel Xeon).", "r²SCAN+rVV10 relaxation of a slab, 5 runs (60 to 132 atoms): 79 to 746 s each on 16 vCPUs (AMD EPYC, Intel Xeon)."]}